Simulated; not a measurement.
{"formula": "Rb4Ce3PuS8", "space_group": "R-3m", "property": "refractive index and optical absorption", "method": {"name": "r²SCAN+rVV10 by independent particles, moved to HSE06's gap, without excitons, local fields, phonons or spin–orbit coupling", "program": "dft", "known_error": "We have no test on magnets, and in our tests on 54 other crystals with direct gaps over 1.2 eV, it missed the refractive index measured below the gap by 3% on average."}, "notes": ["Spin–orbit coupling, which is left out, splits a partly filled f shell, and may change the gap and this spectrum markedly.", "The onsets share the error of HSE06's gap. We have no test on such magnets, and in our tests on four magnetic dioxides of actinides HSE06 missed the measured gap by 0.3 eV on average.", "Coordinates of k are in the reciprocal axes of the conventional cell.", "The remaining notes are on the crystal's structure and ground state.", "r²SCAN leaves the 4f electron of trivalent Ce at the Fermi level, which can make an insulator a metal. A partly filled 4f shell has several states in r²SCAN, and a calculation can end in one that is up to 0.1 eV per atom above the lowest.", "A partly filled 5f shell has several states in r²SCAN, and a calculation can end in one that is up to 0.1 eV per atom above the lowest, with another gap and another ranking of the magnetic orders.", "r²SCAN puts the filled 5f levels of plutonium too high and the empty ones too low, so the real gap may be much wider than r²SCAN's.", "r²SCAN+rVV10 can choose the wrong magnetic order, or give one to a crystal that really has none."], "caution": "Some of these results are doubtful; see the notes after them.", "structure": {"cell": {"a": 8.447, "c": 22.766}, "sites": [["Rb", "3a", 0, 0, 0], ["Rb", "9e", 0.5, 0, 0], ["Ce", "9d", 0.5, 0, 0.5], ["Pu", "3b", 0, 0, 0.5], ["S", "6c", 0, 0, 0.2333], ["S", "18h", 0.1646, 0.8354, 0.5659]], "relaxed_in": "r²SCAN+rVV10", "starting_structure": "a calculated one from the Alexandria database"}, "values": {"refractive_index_at_long_wavelengths": 2.03, "electronic_permittivity": 4.1, "refractive_index_at_589_nm": 2.1, "refractive_index_at_589_nm_by_polarisation": {"across c": 2.15, "along c": 1.99}, "birefringence_at_long_wavelengths": 0.124, "birefringence_at_589_nm": 0.162, "abbe_number": null, "onset_of_direct_absorption_at_1_per_μm_eV": 2.57, "onset_above_band_gap_eV": 0.0, "onset_of_direct_absorption_at_10_per_μm_eV": 4.56, "direct_absorption_at_589_nm_per_μm": 0, "efficiency_of_an_ideal_solar_cell_0.5_μm_thick_by_direct_absorption_percent": 8.2}, "ground_state": {"method": "r²SCAN+rVV10", "program": "dft", "energy_above_hull_meV_per_atom": 0, "magnetic_order": "ferromagnetic", "kind_of_order_is_decided_in_this_method": false}, "notes_on_the_results": {"notes": ["Every transition is moved up by 2.21 eV, which makes the least direct gap 2.57 eV, as in HSE06. That is also its band gap. The calculated cell is nearly 4 copies of a smaller one, whose bands it folds together, so the least direct gap here may be an indirect gap of that smaller cell.", "The transition across r²SCAN+rVV10's least direct gap, at the zone-boundary point k = (0.5, 0, 0.5) in this cell's folded zone, is forbidden or nearly so: its Kane energy 2|p|²/m is under 0.01 eV. No transition at that point up to 3.0 eV higher has a mean Kane energy of 1 eV.", "Some polarisation reaches 1 per μm at 2.57 eV, but from 2.85 to 3.01 eV none does, and only at 3.10 eV do they all. By axis, it is first reached at 2.57 eV across c and 3.10 eV along c. In between, the strongest absorption falls back to 0.02 per μm, at 2.90 eV.", "Up to 10 eV, the mean ε₂, smoothed by 0.1 eV, has peaks of 0.89 at 4.5 eV, 0.94 at 5.1 eV and 5.1 at 6.3 eV.", "The mean index rises by 0.1222 from 656 to 486 nm, for an Abbe number of 9.0, which doesn't count, since the crystal absorbs at or near those wavelengths.", "Sunlight (AM1.5G) offers 5.4 mA/cm² above the band gap of 2.57 eV, of which a film 500 nm thick on a mirror, with no reflection at its front, absorbs 3.9. With only the radiative loss of a perfect absorber with that gap, a film's efficiency would be 8.2%. That is as uncertain as the absorption near the edge.", "The shift exceeds the gap that it corrects, so the strength of the absorption near the edge is uncertain. Where that absorption is strong, the index is uncertain too, even at long wavelengths. In a magnet one shift for all transitions is crude, and those within an ion's own shell, which colour many such crystals, are missing. Its magnetic order, with its orbitals, has less symmetry than the given structure, and so adds to any difference between polarisations. Domains, or warmth, would average that part out. With Pu, spin–orbit coupling could lower the edge by anything from almost nothing to about 1.2 eV, and no value from this spectrum is corrected for that. If p, d or f levels of Pu form a band edge, spin–orbit coupling mixes them, which can brighten a weak or forbidden transition, though not one that parity forbids, and can shrink the spread between polarisations. r²SCAN+rVV10 misplaces the f levels of Ce and Pu, so the transitions from or to them are unreliable.", "The order of its spins splits polarisations that the given structure makes alike, so the spread of the onsets is unsure, and the birefringence may owe something to that order.", "A weaker band lies below the main absorption, and the onset at 1 per μm may be either's.", "The remaining notes are on the crystal's structure and ground state.", "The ground state's moments on plutonium are the spins alone, without the orbital moments that spin–orbit coupling brings. The real moments on plutonium, and their order, may be quite different, or they may vanish.", "The magnetic order is undecided, since the lowest states are too close to rank with confidence.", "A distortion to a lower symmetry strains the crystal by up to 0.2%, which is averaged out in the structure that is given."]}, "run_times": {"this_property": ["HSE06 single point with band energies, 2 runs (16 atoms, 16 k-points, bands at 5 k-points, spin-polarised): 6.5 to 7.3 min each on 16 vCPUs (AMD EPYC).", "PBEsol+U single point, with its SCF unconverged, 2 runs (16 atoms, 6 k-points, spin-polarised): 8.0 to 8.9 min each on 4 vCPUs (Intel Xeon).", "PBEsol+U single point, 2 runs (16 atoms, 6 k-points, spin-polarised): 20 s to 9.4 min each on 4 vCPUs (Intel Xeon).", "PBEsol+U search for the lowest filling of the orbitals (16 atoms, 6 k-points, spin-polarised, light settings): 3.6 min on 4 vCPUs (Intel Xeon).", "r²SCAN+rVV10 single point with independent-particle optics, 2 runs (16 atoms, 84 k-points, spin-polarised): 12 min (131 empty bands, k·p interpolation between the k-points) and 13 min (1 k-point for the optics, 69 empty bands) on 16 vCPUs.", "Together these used 13 vCPU-hours."]}}